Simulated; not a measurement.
{"formula": "LaPdAl3", "space_group": "I4mm", "property": "Bader charges", "method": {"name": "r²SCAN, with Bader's analysis of the density", "program": "our DFT code", "known_error": "In our tests on over 100 crystals, our DFT code's and VASP's mean charges of an element differed by 0.01 e in the median, and by about 0.3 e at most, in perchlorates, where our DFT code's match a calculation with all the electrons."}, "notes": ["Sites are numbered by element in the order of the structure's list, and are given only where an element's atoms differ by 0.05 e or more.", "A Bader charge is not an oxidation state: in a salt it's usually smaller, and in an alloy it also counts how the atoms share the space.", "Our own script averages the atoms' charges, and gives any maximum of the density on a bond between two like atoms of a non-metal or metalloid to those atoms.", "Electrons between the atoms, as in an electride, count as an atom's unless the density has a maximum there."], "values": {"mean_charges_e": {"La": 1.45, "Pd": -2.81, "Al": 0.46}, "charges_of_unlike_sites_e": {"Al1": -0.24, "Al2": 0.8}, "mean_basin_volumes_Å3": {"La": 22.8, "Pd": 31.9, "Al": 15.8}}, "structure": {"cell": {"a": 4.352, "c": 10.799}, "sites": [["La", "2a", 0, 0, 0], ["Pd", "2a", 0, 0, 0.3594], ["Al", "2a", 0, 0, 0.5904], ["Al", "4b", 0, 0.5, 0.244]], "relaxed_in": "r²SCAN", "starting_structure": "a calculated one from the Alexandria database"}, "ground_state": {"method": "r²SCAN", "program": "our DFT code", "energy_above_hull_meV_per_atom": 0, "magnetic_order": "none"}, "run_times": {"this_property": ["Our DFT code, r²SCAN single point with Bader charges (5 atoms, 864 k-points): 16 s on 4 vCPUs (AMD EPYC)."]}}